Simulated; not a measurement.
{"subject": "A step of wet etching: the Sn–N bond of SnF₃–NHSn(OH)₃, attacked in water by OH⁻, with 3 further water molecules", "context": "The cluster is a free molecule that stands for one site of the oxidised surface of a nitride of Sn, with no lattice to hold it. A metal starts with at most four neighbours here, fewer than it has in many solids, and so may react far more easily than its film. Its levels include its uptake of water, which is taken to be fast, so they aren't like for like with a nonmetal's. It can take up only the case's own few waters, which it shares with any second metal, so it may still have too few. The etchant is met in TMAH, KOH and ammonia baths. Clusters and etchants are crossed systematically, so this needn't be a workable etch, and one step's rate isn't a film's etch rate.", "cluster_smiles": "[OH][Sn]([OH])([OH])[NH:2][Sn:1]([F])([F])[F]", "etchant_smiles": "[OH-:3]", "numbered_atoms": "1 is the centre, 2 leaves it, and 3 or an atom like it attacks. Protons on N, O, S and halogens are free to move, so the names are of the starting forms.", "total_charge": -1, "method": {"search": "A learned potential (OrbMol-v2), with a correction for the solvent that we fitted to DFT, searched at random for the complexes, intermediates and saddles, with protons passing directly or by way of the other molecules. It kept only paths on which the named etchant breaks the named bond, though a water may bind the centre too, and which leave the cluster's other bonds whole. So an attack by another of the molecules, on another bond or on a capping group may be faster. It also left out structures with a further bridge to a metal, which can be much lower. Most of that search ran on a quicker network that we taught to copy the potential, which then refined the lowest. A second search tried more of the waters on each metal, and other ways of sharing them and their protons, at the minima and saddles of the likelier paths, and a third did so again at those that then seemed to decide the barrier. DFT converged those that seemed clearly lower, and ωB97M-V chose among them. B3LYP-D4 binds each of a metal's ligands about 10 kJ/mol more weakly than ωB97M-V. That, and its liking for H₃O⁺, were then allowed for in choosing those forms, the paths and the side wells. All structures are closed shells, so no path by way of radicals, or of the solid's own electrons and holes, was searched.", "structures_and_vibrations": "B3LYP-D4 in PySCF, in a C-PCM continuum of water with SMD's radii (but at least 2 Å for metals), then converged the lowest candidates, followed each saddle downhill to both its ends by relaxations in short steps, and gave the vibrations, by differences of its forces. Its basis is def2-SVP on H to F, and def2-TZVP on heavier atoms without the main groups' f functions, with diffuse functions on N, chalcogens and halogens. Every structure, vibration and energy here is from DFT or beyond. ", "energies": "Final energies are single points by PySCF, in the def2-TZVPD basis with density fitting, in SMD's continuum of water at 25 °C, with SMD18's radii for Br and I and at least 2 Å for each metal. Elements past Kr have def2's scalar-relativistic core potentials, and there is no other relativity, no spin–orbit coupling and no counterpoise correction. The second continuum is C-PCM, with 1.2 times the van der Waals radii (1.32 Å for H, and at least 2.4 Å for metals) and no surface tensions. The values in a vacuum are on the same structures. There most ions with two or more negative charges don't bind their last electrons, which only the basis holds in. CCSD(T) is a composite estimate of its basis limit in a vacuum, with ωB97M-V's solvation energy added: Hartree–Fock in quadruple zeta, MP2's correlation extrapolated from triple and quadruple zeta (both by PySCF), and Psi4's DLPNO-CCSD(T) less its local MP2 in triple zeta, with its normal cut-offs, but for a tight one on pairs and looser ones on triples. The bases are jun-cc-pV(n+d)Z for H, B to F and Al to Cl, cc-pwCVnZ for the d block, and aug-cc-pwCVnZ less its highest diffuse shell for the heavier p block, with core potentials from Cu on. The d block's outer cores and the heavier p block's d shells are correlated, and other cores are frozen. On 14 small reactions of ours, the local approximation was 0.014 eV (0.6% of their mean size) from canonical CCSD(T) on average, and at most 0.04 eV (3%), and bound every complex a little too weakly.", "charges_and_bond_orders": "Charges, Wiberg's bond orders (both in intrinsic atomic orbitals) and frontier levels are ωB97M-V's in SMD. Atoms are numbered by their lines in that point's own structure, and angles are in degrees.", "free_energies": "A free energy adds to each method's energy the zero-point and thermal terms of a rigid rotor and harmonic oscillator, with Grimme's free-rotor entropy for soft modes, at 1 mol/L. Each state is the lowest arrangement that was found for it, with no symmetry number or entropy of conformers, so values are for one bond. Changes of conformer and of hydrogen bonds, the moves of protons away from an intermediate's centre or within the reactants' and products' complexes, and a metal's uptake of water are all taken to be fast.", "barriers_and_rates": "The barrier is the largest rise in free energy along the path, from the separate reactants, their complex, or any intermediate that is reached before that rise's top. B3LYP-D4, with estimated thermal terms, judges which minima off the path are so reached. But where such a minimum seemed deep enough to raise the barrier, and its way in lay within about 30 kJ/mol of that top, ωB97M-V at 25 °C settles it for all methods. Every method's barrier is along the path that is lowest by ωB97M-V, which needn't be its own lowest. Rates are Eyring's, with no tunnelling or recrossing. The continuum is that of pure water at 25 °C at every temperature, which is a rough stand-in for a hot or concentrated bath, and its own entropy is counted in the energy. Bringing molecules together costs a gas's entropy here, so a barrier from the separate reactants probably grows too fast with temperature, by roughly 15 kJ/mol in 100 K, and these rates give no reliable activation energy."}, "known_errors": "These calculations missed their check against measurements, in every method. On 31 measured rates of molecules in water, ωB97M-V's barriers are 13 kJ/mol (17%) off on average, which is over a hundredfold in rate. It orders 49 of 53 clearly different pairs of molecules' rates rightly, but its differences are about as far off as the measured ones are large. Against 19 etch rates of Si, Ge and their compounds, each taken as one site's barrier, it's 27 kJ/mol (30%) off, and orders only 16 of 21 clear pairs rightly, so it doesn't predict selectivities. Its 22 activation energies are 30 kJ/mol (51%) too low on average. No molecule tested an oxidation, fluoride's attack on Si, or any bond of Si or Ge but Si–O, and nothing tested HfO₂, ZrO₂, a low-k film or any III–V compound but AlN. For metals, ωB97M-V's barriers are 15 kJ/mol (29%) too low on average for eight exchanges on dissolved Al and Ga. Against nine etch rates of metals' oxides they are 44 (54%) too low, and order only 8 of 14 clear pairs rightly. Water's own path also runs in such a bath, so a barrier above water's doesn't mean that this etchant slows the step. In our own tests, three new searches in place of the one, with an earlier and less thorough way of following them up, moved 102 barriers by 4 kJ/mol (6%) on average, 13 of them by over 10, and by at most 26. Converging and vibrating the structures again in a triple-zeta basis on every atom moved 21 smaller cases' barriers by 1.2 kJ/mol (1.4%) on average, and by at most 4. The forces leave out the grid's response. Adding it, on a finer grid, moved 34 structures' free energies by 0.3 kJ/mol on average (0.4% of a typical barrier), and by at most 3.", "separate_reactants": {"about": "The zero of every level is the cluster alone at 1 mol/L, and the etchant together with its waters at 1 mol/L, each in the continuum. Its metal has taken up no more water there, so the other levels include any that it then binds.", "cluster": {"centre": "Sn6", "centre's_charge": 2.15, "centre's_neighbours": [{"atoms": "Sn6–N5", "group": "NH(Sn), which leaves", "length_ang": 1.978, "bond_order": 0.9, "charge": -1.14, "hydrogen_bonds_accepted": 0}, {"atoms": "Sn6–F7", "group": "F", "length_ang": 1.948, "bond_order": 0.57, "charge": -0.62, "hydrogen_bonds_accepted": 0, "angle_from_the_leaving_atom": 121}, {"atoms": "Sn6–F8", "group": "F", "length_ang": 1.943, "bond_order": 0.58, "charge": -0.61, "hydrogen_bonds_accepted": 0, "angle_from_the_leaving_atom": 115}, {"atoms": "Sn6–F9", "group": "F", "length_ang": 1.943, "bond_order": 0.58, "charge": -0.62, "hydrogen_bonds_accepted": 0, "angle_from_the_leaving_atom": 114}], "highest_filled_eV": -10.804, "lowest_empty_eV": -0.863}, "etchant_with_its_waters": {"molecules": "OH⁻ + 3 H₂O", "highest_filled_eV": -9.85}}, "mechanism": "hydrolysis, in which the metal's uptake of water isn't counted as a step of its own", "lowest_path_found": [{"point": "the reactants' complex", "molecules": "Sn₂H₁₁NO₇F₃⁻", "free_energy_at_25_C_kJ_per_mol": {"ωB97M-V": -251.3, "PBE0-D3(BJ)": -230.8, "r²SCAN-D4": -265.4, "LC-ωPBE-D3(BJ)": -244.8, "ωB97M-V in C-PCM": -280.2}, "energy_without_thermal_terms_by_ωB97M-V_kJ_per_mol": -349.0, "centre": "Sn6", "centre's_charge": 2.03, "centre's_neighbours": [{"atoms": "Sn6–N5", "group": "NH₂(Sn), which leaves", "length_ang": 2.188, "bond_order": 0.46, "charge": -0.96, "hydrogen_bonds_accepted": 0}, {"atoms": "Sn6–F7", "group": "F", "length_ang": 2.026, "bond_order": 0.45, "charge": -0.69, "hydrogen_bonds_accepted": 0, "angle_from_the_leaving_atom": 88}, {"atoms": "Sn6–F8", "group": "F", "length_ang": 2.019, "bond_order": 0.46, "charge": -0.69, "hydrogen_bonds_accepted": 0, "angle_from_the_leaving_atom": 175}, {"atoms": "Sn6–F9", "group": "F", "length_ang": 2.026, "bond_order": 0.45, "charge": -0.69, "hydrogen_bonds_accepted": 0, "angle_from_the_leaving_atom": 88}, {"atoms": "Sn6–O10", "group": "OH", "length_ang": 2.065, "bond_order": 0.5, "charge": -0.89, "hydrogen_bonds_accepted": 1, "angle_from_the_leaving_atom": 92}, {"atoms": "Sn6–O12", "group": "OH", "length_ang": 2.065, "bond_order": 0.5, "charge": -0.89, "hydrogen_bonds_accepted": 1, "angle_from_the_leaving_atom": 92}]}, {"point": "held point 1", "what": "No lower saddle was found for this part, in which Sn6–N5 breaks. In its place this is the structure relaxed with N5–Sn6 held apart, from which DFT falls to the bonded side when it's let go.", "force_left_on_that_bond_eV_per_ang": 0.01, "free_energy_at_25_C_kJ_per_mol": {"ωB97M-V": -159.7, "PBE0-D3(BJ)": -143.5, "r²SCAN-D4": -168.7, "LC-ωPBE-D3(BJ)": -148.0, "ωB97M-V in C-PCM": -188.2}, "energy_without_thermal_terms_by_ωB97M-V_kJ_per_mol": -253.9, "centre": "Sn6", "centre's_charge": 2.07, "centre's_neighbours": [{"atoms": "Sn6–N5", "group": "NH₂(Sn), which leaves", "length_ang": 3.7, "bond_order": 0, "charge": -1.01, "hydrogen_bonds_accepted": 0}, {"atoms": "Sn6–F7", "group": "F", "length_ang": 2.012, "bond_order": 0.47, "charge": -0.68, "hydrogen_bonds_accepted": 0, "angle_from_the_leaving_atom": 94}, {"atoms": "Sn6–F8", "group": "F", "length_ang": 1.977, "bond_order": 0.52, "charge": -0.66, "hydrogen_bonds_accepted": 0, "angle_from_the_leaving_atom": 176}, {"atoms": "Sn6–F9", "group": "F", "length_ang": 2.042, "bond_order": 0.41, "charge": -0.65, "hydrogen_bonds_accepted": 1, "angle_from_the_leaving_atom": 87}, {"atoms": "Sn6–O10", "group": "OH", "length_ang": 1.971, "bond_order": 0.72, "charge": -0.94, "hydrogen_bonds_accepted": 0, "angle_from_the_leaving_atom": 70}, {"atoms": "Sn6–O12", "group": "OH", "length_ang": 1.998, "bond_order": 0.64, "charge": -0.89, "hydrogen_bonds_accepted": 1, "angle_from_the_leaving_atom": 68}]}, {"point": "the products' complex", "molecules": "SnH₄O₃F₃⁻ + SnH₇NO₄", "free_energy_at_25_C_kJ_per_mol": {"ωB97M-V": -244.4, "PBE0-D3(BJ)": -225.5, "r²SCAN-D4": -259.8, "LC-ωPBE-D3(BJ)": -237.2, "ωB97M-V in C-PCM": -272.6}, "energy_without_thermal_terms_by_ωB97M-V_kJ_per_mol": -339.9, "centre": "Sn6", "centre's_charge": 2.05, "centre's_neighbours": [{"atoms": "Sn6–N5", "group": "NH₃(Sn), which leaves", "length_ang": 6.259, "bond_order": 0, "charge": -0.79, "hydrogen_bonds_accepted": 0}, {"atoms": "Sn6–F7", "group": "F", "length_ang": 2.037, "bond_order": 0.41, "charge": -0.66, "hydrogen_bonds_accepted": 1}, {"atoms": "Sn6–F8", "group": "F", "length_ang": 2.026, "bond_order": 0.44, "charge": -0.7, "hydrogen_bonds_accepted": 0}, {"atoms": "Sn6–F9", "group": "F", "length_ang": 2.021, "bond_order": 0.45, "charge": -0.69, "hydrogen_bonds_accepted": 0}, {"atoms": "Sn6–O10", "group": "OH₂", "length_ang": 2.18, "bond_order": 0.34, "charge": -0.75, "hydrogen_bonds_accepted": 0}, {"atoms": "Sn6–O12", "group": "OH", "length_ang": 2.021, "bond_order": 0.61, "charge": -0.96, "hydrogen_bonds_accepted": 0}, {"atoms": "Sn6–O13", "group": "OH", "length_ang": 2.032, "bond_order": 0.57, "charge": -0.91, "hydrogen_bonds_accepted": 1}]}], "barrier": {"at_25_C_kJ_per_mol": {"ωB97M-V": 91.6, "PBE0-D3(BJ)": 87.4, "r²SCAN-D4": 96.8, "LC-ωPBE-D3(BJ)": 96.7, "ωB97M-V in C-PCM": 92.0}, "range_over_the_methods_kJ_per_mol": 9.4, "that_range_as_percent_of_ωB97M-V's_barrier": 10, "by_ωB97M-V_it_runs": "from the reactants' complex to held point 1", "its_parts_by_ωB97M-V_kJ_per_mol": {"energy_in_a_vacuum": 63.3, "the_continuum": 31.7, "zero_point_energy": -1.6, "thermal_enthalpy": 0.9, "minus_T_times_entropy": -2.8}, "the_same_rise_by_the_structures'_B3LYP-D4_kJ_per_mol": 91.0}, "rates": [{"celsius": 25, "barrier_by_ωB97M-V_kJ_per_mol": 91.6, "log10_of_the_rate_per_second_with_1_mol_per_L_of_etchant": {"ωB97M-V": -3.3, "PBE0-D3(BJ)": -2.5, "r²SCAN-D4": -4.2, "LC-ωPBE-D3(BJ)": -4.2, "ωB97M-V in C-PCM": -3.3}}, {"celsius": 80, "barrier_by_ωB97M-V_kJ_per_mol": 91.7, "log10_of_the_rate_per_second_with_1_mol_per_L_of_etchant": {"ωB97M-V": -0.7, "PBE0-D3(BJ)": -0.1, "r²SCAN-D4": -1.4, "LC-ωPBE-D3(BJ)": -1.4, "ωB97M-V in C-PCM": -0.7}}], "net_reaction": {"about": "That bond's reaction with the neutral reagent, between separate molecules in the continuum with no explicit water, each at 1 mol/L but for water, which is pure. Against eight measured equilibria, ωB97M-V's net reactions are 28 kJ/mol (109%) too favourable for the four in which HF replaces a borate's OH, and 6 (47%) off on average for the rest.", "smiles": "O + [OH][Sn]([OH])([OH])[NH][Sn]([F])([F])[F] >> [NH2][Sn]([OH])([OH])[OH] + [OH][Sn]([F])([F])[F]", "free_energy_at_25_C_kJ_per_mol": {"ωB97M-V": -7.0, "PBE0-D3(BJ)": -6.3, "r²SCAN-D4": -12.0, "LC-ωPBE-D3(BJ)": -3.6, "CCSD(T)": -4.6, "ωB97M-V in C-PCM": -8.9}, "energy_without_thermal_terms_by_ωB97M-V_kJ_per_mol": 14.8}, "starts_in_the_search": 13120, "doubts": ["Some of these results are doubtful; see the notes after them."], "series": ["MF₃–NHM(OH)₃, in which what changes is the element M", "SnF₃–NHSn(OH)₃ with each etchant"], "structures_ang": {"the separate cluster": ["O 1.483 -2.044 1.238", "Sn 0.034 -0.720 0.980", "O -0.537 -0.207 2.809", "O -1.478 -1.328 -0.150", "N 0.792 0.817 -0.112", "Sn 0.210 1.425 -1.902", "F 0.390 0.282 -3.469", "F 1.083 3.043 -2.533", "F -1.678 1.873 -1.998", "H 1.307 -2.628 1.995", "H -1.299 0.397 2.785", "H -2.107 -1.884 0.339", "H 1.798 0.973 0.018"], "the reactants' complex": ["O 1.736 -1.906 -1.603", "Sn 0.094 -0.705 -1.420", "O -1.370 -2.095 -1.710", "O 0.119 0.061 -3.306", "N -0.086 -1.048 0.718", "Sn -0.182 0.428 2.331", "F -1.737 -0.617 3.103", "F -0.289 1.656 3.930", "F 1.103 -0.733 3.382", "O 1.384 1.508 1.526", "O 1.572 0.862 -0.907", "O -1.462 1.638 1.253", "O -1.431 0.874 -1.148", "H 1.457 -2.818 -1.779", "H -1.628 -2.121 -2.644", "H 0.836 -0.352 -3.813", "H -0.919 -1.637 0.827", "H -1.296 1.635 -1.738", "H 1.544 1.179 0.081", "H 2.216 1.333 1.993", "H 1.489 1.651 -1.467", "H 0.702 -1.662 0.952", "H -1.492 1.243 -0.178", "H -2.360 1.629 1.619"], "held point 1": ["O 0.620 -0.672 3.600", "Sn -0.339 -0.715 1.799", "O -1.631 -2.141 2.382", "O -1.067 1.174 1.880", "N 1.347 -0.895 0.681", "Sn 0.742 2.016 -1.520", "F 2.694 2.473 -1.698", "F 0.284 3.510 -2.731", "F -1.240 1.531 -1.462", "O 0.748 2.586 0.366", "O -1.550 -0.717 -0.120", "O 1.003 0.331 -2.562", "O -0.292 -2.003 -2.071", "H -0.006 -0.674 4.341", "H -2.289 -2.307 1.689", "H -0.957 1.528 2.777", "H 2.103 -1.314 1.228", "H -0.832 -2.244 -2.839", "H -1.544 0.170 -0.561", "H 0.037 2.131 0.888", "H -1.164 -1.322 -0.820", "H 1.203 -1.471 -0.150", "H 0.187 -1.175 -2.332", "H 1.944 0.200 -2.764"], "the products' complex": ["O 0.177 1.558 1.387", "Sn 0.672 -0.329 1.782", "O 1.711 -1.342 0.407", "O -1.199 -1.038 1.200", "N 2.659 0.371 2.573", "Sn -0.925 0.317 -2.558", "F 0.247 -1.204 -1.877", "F -2.270 1.707 -3.162", "F 0.397 0.779 -4.015", "O -2.250 -0.110 -0.881", "O 0.463 -1.033 3.649", "O -1.858 -1.091 -3.668", "O -0.039 1.654 -1.311", "H 0.051 1.632 0.403", "H 1.189 -1.366 -0.427", "H -1.231 -2.008 1.170", "H 3.237 -0.411 2.899", "H -2.782 0.654 -0.602", "H -0.402 -1.461 3.750", "H -1.800 -0.495 -0.016", "H 3.190 0.863 1.848", "H 2.546 1.016 3.361", "H 0.769 2.011 -1.710", "H -2.553 -0.675 -4.201"]}, "notes_on_the_results": {"doubts": ["The highest point of the climb is held point 1, and no saddle, so the barrier is only a rough one."]}, "run_times": ["search by a learned potential (OrbMol-v2) plus a model of solvation (24 atoms): 641 s on 32 vCPUs (AMD EPYC).", "convergence of saddles, with the descents to their ends, by B3LYP-D4 in C-PCM water, in PySCF (24 atoms): 803 s on 8 vCPUs (AMD EPYC).", "relaxation of the lowest candidates by B3LYP-D4 in C-PCM water, in PySCF, 4 runs (13 to 24 atoms): 310 to 544 s each on 8 vCPUs (AMD EPYC, Intel Xeon).", "search by a learned potential (OrbMol-v2) plus a model of solvation, 6 runs (11 to 24 atoms): 133 to 911 s each on 16 vCPUs (AMD EPYC, Intel Xeon).", "vibrations by B3LYP-D4 in C-PCM water, in PySCF, 4 runs (13 to 24 atoms): 198 to 1,272 s each on 16 vCPUs (AMD EPYC, Intel Xeon).", "def2-TZVPD single points in PySCF, in four functionals in SMD water, and in ωB97M-V also in C-PCM and a vacuum, 4 runs (24 atoms): 617 to 1,041 s each on 8 vCPUs (AMD EPYC, Intel Xeon).", "relaxed scan of a bond by B3LYP-D4 in C-PCM water, in PySCF (24 atoms): 644 s on 8 vCPUs (AMD EPYC).", "relaxation of the lowest candidates by B3LYP-D4 in C-PCM water, in PySCF, 4 runs (3 to 11 atoms): 17 to 120 s each on 4 vCPUs (AMD EPYC).", "vibrations by B3LYP-D4 in C-PCM water, in PySCF, 4 runs (3 to 11 atoms): 7 to 135 s each on 4 vCPUs (AMD EPYC).", "search by a learned potential (OrbMol-v2) plus a model of solvation, 3 runs (3 to 10 atoms): 10 to 267 s each on 4 vCPUs (AMD EPYC).", "def2-TZVPD single points in PySCF, in four functionals in SMD water, and in ωB97M-V also in C-PCM and a vacuum, 5 runs (3 to 13 atoms): 18 to 374 s each on 4 vCPUs (AMD EPYC, Intel Xeon)."]}